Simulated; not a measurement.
{"step": "Al(CH3)3* → Al(CH3)2* + CH3*", "covered_by": "acac*, 4 in the cell, or 2.3 a nm²", "abbreviations": {"acac": "acetylacetonate, C5H7O2"}, "face": "Mo(110)", "about": "Part of a network of reactions for the thermal atomic layer deposition of Mo on itself. The slab was cut from the crystal at rev-vdW-DF2's lattice (a = 3.149 Å), and is 6.7 Å thick, with its lowest 50% of atoms held. In rev-vdW-DF2's tests of this slab with Cl, CO and an adatom, a finer k-mesh than the energies' moved an energy of adsorption by up to 0.03 eV (1.5%), a wider cell (where the site was the same) by 0.02 eV (0.8%), and more held layers by 0.02 eV (0.9%), where the percentages are of those energies' mean size. ", "method": "Plane-wave PAW DFT in our DFT code. rev-vdW-DF2 made the structures and vibrations, from starts that learned potentials proposed, and r²SCAN+rVV10, optB88-vdW and RPBE are single points on those structures. optB88-vdW is close kin to rev-vdW-DF2, so their agreement shows little. RPBE has no dispersion, so it binds large fragments too weakly, to the slab and to each other. A star marks what is adsorbed. Energies are electronic, with no zero-point energy unless they say so. PET-MAD ran with D3 dispersion. The slab is Mo100, with its lowest 50 atoms held, in a cell of 1.75 nm² by 25 Å, with a dipole correction. Its k-mesh is 2×2 shifted for structures and 3×3 for energies, which are extrapolated from a Gaussian smearing of 0.2 eV. Each energy had a search for lower electronic states. rev-vdW-DF2's also tested for a magnet, and the other methods have spin only where it found one. In a bond or a structure the slab's atoms are marked (s) and the layer's (l), and z is from the slab's highest atom under the layer alone. Atoms count as bonded within 1.22 times the sum of their covalent radii plus 0.1 Å, and hollows of different stacking aren't told apart. Wavenumbers are with the slab held still, so by the reduced mass the stretch of a bond to one of its atoms is too low, by up to about half where that atom is much the lighter. The layer is held still too, so the stretch of a heavy atom's bond to one of its light atoms can be several times too low. The layer's copies are spectators, and whatever the equation names is added to them. Every structure has that same count, which stay whole on the slab but are arranged anew, and its energy is taken against the layer alone, as its own search arranged it, which needn't be the lowest way. What is added can squeeze the spectators into the rest of a small cell, which can cost more than on a wide face at this coverage. Only a metal atom that is added, bare or in a complex, may bond to spectators, and not if one of its ligands is their like. Any other bond to one counts as another species, and so as another step. Whether such a layer would form, or last at a process's temperature, isn't tested here. Each reactant and product is at its lowest found, in a cell of its own with the whole layer. But Al(CH3)3* was sought by landing the free molecule, so a lower form may lie behind a barrier. A path may pass through such a form, and the values still count from the given one.", "the_layer_alone_in_rev-vdW-DF2": {"copies_by_their_bonds": {"C to 1 Mo (×2); C to 2 Mo; O to 2 Mo (×2)": 3, "C to 2 Mo (×3); O to 2 Mo; O to 3 Mo": 1}}, "search": "The learned potential PET-MAD began 18 scans and 40 guesses with the bonds half made, tried tops in 64 further arrangements of the spectators, and refined the lowest. DFT tried 1 of its lowest paths, and a lower one may exist. Moves between sites, of the spectators too, are taken to be faster than the step.", "known_errors": ["Against 15 barriers of small molecules on Ru, Rh, Ir and NiAl, derived from measurements (three are those of functionals that match molecular beams, one of them RPBE), the mean absolute error was 0.41 eV (46% of the mean size) in rev-vdW-DF2, 0.50 (55%) in r²SCAN+rVV10, 0.35 (39%) in optB88-vdW and 0.16 (18%) in RPBE. On average rev-vdW-DF2 put the 7 from the gas 0.56 eV (77%) too low, the 5 splittings on the surface 0.29 eV (31%) too low and the 3 recombinations 0.28 eV (22%) too high. In rev-vdW-DF2, 29 differences between them of over 0.2 eV (0.87 on average) were 58% off, and 86% had the right sign. So rev-vdW-DF2 missed our pass mark (0.2 eV and 25%, with differences under 50% off and 85% right in sign). RPBE met it. Trends between faces are barely tested. No measured case had a halogen, a precursor or a large ligand, or was on Mo or a silicide.", "In all 26 whole reactions that were checked against tabulated enthalpies (of metal halides, carbonyls and RuO₄), all four methods put the way from the gaseous precursor to the film too far uphill, by a mean 1.6 to 1.9 eV a molecule (47% to 57% of the mean size). Their spread doesn't show this error, and how it's shared among the steps is unknown.", "That check is of clean faces. Among spectators only two values were checked, water's binding among O on Ru and CO's barrier to burning among O on Rh (with 0.44 of a layer, against the measured 0.5), and the mean absolute error was 0.18 eV (20% of the mean size) in rev-vdW-DF2, 0.33 (37%) in r²SCAN+rVV10, 0.18 (21%) in optB88-vdW and 0.27 (30%) in RPBE. These are too few for a pass.", "A lower arrangement may exist. A fragment that is no step's reactant has seldom had such a start.", "Of 161 random states and tops on covered faces, a search twice as long from another seed found one lower by over 0.1 eV for 29 (18%), by 1.12 eV at most, and only a higher one for 25. It found one for 1 of the 2 that had none.", "In 14 random cases with no spin in the narrower cells, VASP's r²SCAN+rVV10 gave the saddles' heights over their two ends within 0.008 eV of this program's on average (1.0% of their mean size), and 0.04 eV at worst."], "outcome": "The top is a saddle that was converged on DFT's forces, with a negative curvature along its mode. DFT relaxations from its two sides gave the structures before and after it. Those could stop at 0.05 eV/Å, so either may be a shelf and no true minimum.", "top_above_the_reactants_eV": {"covered": {"rev-vdW-DF2": 0.2, "r²SCAN+rVV10": 0.21, "optB88-vdW": 0.11, "RPBE": 0.38, "range": "0.27 eV, 120% of their mean size (0.10 eV without RPBE)"}}, "top_above_the_free_molecule_eV": {"covered": {"rev-vdW-DF2": -0.91, "r²SCAN+rVV10": -1.32, "optB88-vdW": -0.81, "RPBE": 1.14, "range": "2.46 eV, 235% of their mean size (0.51 eV without RPBE)", "signs": "differ, but only by RPBE's"}}, "entrance": "PET-MAD pressed the molecule through the layer onto the slab and lifted it off in several ways, and DFT relaxed only the highest point of the lowest one or two, with the height of its centre held and springs that keep its bonds from stretching far, which can raise it. A point whose layer then moved by over 0.8 Å is passed over, so the easiest way in may be lower. It lay 5.5 Å from the slab, and at -0.19 eV against the free molecule in rev-vdW-DF2. So no clear barrier over the gas was seen, but the potential may hide one further in. The layer moved by up to 0.4 Å in that relaxation, so a point further in may lie higher.", "rates": {"about": "By transition-state theory, at kT/h over the highest in free energy of the top and the two sides, with no tunnelling, diffusion or count of equivalent paths. Where two fragments meet, a constant is per site, and is to be multiplied by both coverages. The adsorbate's atoms vibrate harmonically on a rigid slab, with imaginary modes and those under 50 cm⁻¹ raised to that, which understates the entropy of what is loosely bound. They leave out the layer's own vibrations and the entropy of its arrangements. The products apart have no energy here, so no rise to them is counted.", "°C": [200, 300, 400], "forward": {"rev-vdW-DF2_zero_point_change_to_the_top_eV": -0.02, "rev-vdW-DF2_prefactor_over_the_top_at_300_°C_per_s": "2.1e+13", "log10_rate_constant_per_s": {"rev-vdW-DF2": [11.4, 11.7, 12.0], "r²SCAN+rVV10": [11.2, 11.6, 11.9], "optB88-vdW": [12.3, 12.5, 12.6], "RPBE": [9.4, 10.1, 10.6], "range": [2.9, 2.4, 2.0], "range_without_RPBE": [1.1, 0.9, 0.7]}}, "from_the_gas": {"about": "Of an ideal gas that is trapped at every collision, and then either leaves or takes this step, on 15 sites a nm². It assumes a free way to where the path begins, which may be a ready hole in the layer, so the real chance may be orders of magnitude lower.", "collisions_per_site_and_s_at_10_Pa": [9500.0, 8600.0, 8000.0], "log10_chance_per_collision_if_the_way_in_is_free": {"rev-vdW-DF2": [0.0, 0.0, -0.2], "r²SCAN+rVV10": [0.0, 0.0, 0.0], "optB88-vdW": [0.0, -0.1, -0.6], "RPBE": [-19.0, -16.7, -15.1], "range": [19.0, 16.7, 15.1], "range_without_RPBE": [0.0, 0.1, 0.6]}}}, "in_rev-vdW-DF2": {"apart": {"Al(CH3)3*": "Al to 3 Mo; C to 1 Mo (×2); H to 1 Mo", "CH3*": "C to 3 Mo"}, "along_the_path": {"before": {"eV_against_the_top_on_the_structures_mesh": -0.06, "parting_Al1–C10_Å": 2.13, "bonded": "Al to 3 Mo; C to 1 Mo"}, "top": {"eV_against_the_top_on_the_structures_mesh": 0.0, "parting_Al1–C10_Å": 2.6, "bonded": "Al to 3 Mo; C to 2 Mo"}, "after": {"eV_against_the_top_on_the_structures_mesh": -0.16, "parting_Al1–C10_Å": 3.11, "bonded": "Al to 3 Mo; C to 2 Mo; Al to a spectator's O"}}, "at_the_top": {"bonds_to_the_slab_Å": {"Al1–Mo(s)": [2.74, 2.79, 2.97], "C10–Mo(s)": [2.29, 2.61]}, "own_bonds_Å": {"Al1–C2": 2.01, "Al1–C6": 1.98}, "bader_charge_e": -0.24, "bader_charges_e": {"Al1": 1.77, "C2": -0.72, "C6": -0.68, "C10": -0.46}, "work_function_eV": {"the_layer_alone": 3.74, "with_it": 3.65}, "wavenumbers_cm-1": "45i 65 86 117 123 152 178 191 231 244 342 357 393 531 560 576 607 618 637 667 686 1164 1179 1233 1345 1356 1387 1399 1402 1420 2759 2767 2822 2914 2915 2968 2969 2987 2992", "to_the_nearest_spectators_Å": ["H5–H(l) 2.04", "H12–O(l) 2.26", "Al1–O(l) 2.48"], "structure_Å": "Al1 0.00 0.00 2.18; C2 -0.18 -1.92 2.78; H3 0.78 -2.12 3.27; H4 -0.36 -2.80 2.13; H5 -0.96 -1.93 3.56; C6 0.46 1.16 3.73; H7 -0.41 1.71 4.11; H8 1.22 1.91 3.43; H9 0.87 0.57 4.57; C10 -2.45 0.85 2.00; H11 -2.17 0.05 2.71; H12 -3.56 0.75 2.08; H13 -2.24 1.81 2.49; Mo(s) -0.59 -1.86 -0.06; Mo(s) -1.48 0.71 -0.07; Mo(s) 1.21 0.79 -0.15; Mo(s) -4.08 0.73 -0.04; H(l) -2.43 -2.89 2.51; O(l) -5.55 1.49 1.31; O(l) 2.34 -0.22 1.39"}}, "notes": ["On the clean face's lowest proposed path DFT found no saddle, as it only falls towards the products, so there is no top to compare.", "Some of the clean face's values are from a cell of another width.", "In RPBE the reactant lies above the free molecule at this structure, so barriers and rates from that state mean little there."], "doubts": ["Some of these results are doubtful; see the notes after them."], "notes_on_the_results": {"doubts": ["In rev-vdW-DF2 3 of 5 starts of Al(CH3)3* on the clean face didn't stay as they were. The lowest of those became Al(CH3)* + 2 CH3*, 1.31 eV below the given state, which may be short-lived."]}, "run_times": ["a search for a fragment's layers with the learned potential PET-MAD (212 atoms): 4,289 s on 16 vCPUs (AMD EPYC).", "anneals by molecular dynamics, and relaxations with a learned potential, and not DFT (156 atoms): 136 s on one shared H100.", "relaxations with a learned potential, and not DFT (156 atoms): 3 s on one shared H100.", "rev-vdW-DF2 relaxation of a slab in our DFT code, 4 runs (156 atoms): 498 to 811 s each on 16 vCPUs (AMD EPYC).", "a run of our DFT code that needed more memory, 3 runs (156 to 169 atoms): 304 to 453 s each on 16 vCPUs (AMD EPYC, Intel Xeon).", "rev-vdW-DF2 single point on a slab in our DFT code, with a search for lower electronic states, 3 runs (156 to 169 atoms): 379 to 485 s each on 32 vCPUs (AMD EPYC, Intel Xeon).", "a search for a fragment's poses with the learned potential PET-MAD (113 atoms): 751 s on 16 vCPUs (AMD EPYC).", "a search for a step's saddles with the learned potential PET-MAD, 2 runs (113 to 169 atoms): 2,932 to 4,313 s each on 16 vCPUs (AMD EPYC, Intel Xeon).", "a search for a fragment's poses among spectators with the learned potential PET-MAD (169 atoms): 2,626 s on 16 vCPUs (AMD EPYC).", "rev-vdW-DF2 search for a saddle and its ends in our DFT code, with the learned potential PET-MAD choosing the steps (169 atoms): 1,725 s on 16 vCPUs (Intel Xeon).", "r²SCAN+rVV10 single point on a slab in our DFT code, with a search for lower electronic states, 2 runs (156 to 169 atoms): 420 to 512 s each on 16 vCPUs (AMD EPYC, Intel Xeon).", "optB88-vdW single point on a slab in our DFT code, with a search for lower electronic states, 2 runs (156 to 169 atoms): 179 to 279 s each on 16 vCPUs (AMD EPYC, Intel Xeon).", "RPBE single point on a slab in our DFT code, with a search for lower electronic states, 2 runs (156 to 169 atoms): 102 to 149 s each on 16 vCPUs (AMD EPYC).", "rev-vdW-DF2 single point on a slab in our DFT code, with a search for lower electronic states (156 atoms): 78 s on 16 vCPUs (AMD EPYC).", "rev-vdW-DF2 force constants of an adsorbate by finite differences in our DFT code, 3 runs (169 atoms): 1,087 to 1,552 s each on 16 vCPUs (AMD EPYC)."]}